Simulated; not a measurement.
{"formula": "Na2CrH2F8", "space_group": "C2/m", "property": "refractive index and optical absorption", "method": {"name": "r²SCAN+U by independent particles, moved to HSE06's gap, without excitons, local fields, phonons or spin–orbit coupling", "program": "dft", "known_error": "We have no test on magnets, and in our tests on 54 other crystals with direct gaps over 1.2 eV, it missed the refractive index measured below the gap by 3% on average."}, "notes": ["The onsets share the error of HSE06's gap. In our tests on 44 magnetic insulators of 3d metals, HSE06 missed the measured gap, mostly an edge of absorption, by 0.7 eV on average, and was usually too wide.", "Coordinates of k are in the reciprocal axes of the conventional cell.", "The remaining notes are on the crystal's structure and ground state.", "In our tests on five chlorides and bromides, the gap in r²SCAN with a U was up to 1.5 eV too narrow. We have tested no fluoride, whose gap may be several eV too narrow.", "r²SCAN+U can choose the wrong magnetic order, or give one to a crystal that really has none."], "caution": "Some of these results are doubtful; see the notes after them.", "structure": {"cell": {"a": 7.347, "b": 7.891, "c": 5.361, "beta": 115.1}, "sites": [["Na", "4g", 0, 0.2622, 0], ["Cr", "2c", 0, 0, 0.5], ["H", "4i", 0.3446, 0, 0.2768], ["F", "4i", 0.142, 0, 0.2784], ["F", "4i", 0.4577, 0, 0.2298], ["F", "8j", 0.1606, 0.1618, 0.7236]], "relaxed_in": "r²SCAN+U (U = 1 eV on Cr)", "starting_structure": "a calculated one from the Materials Project"}, "values": {"refractive_index_at_long_wavelengths": 1.49, "electronic_permittivity": 2.22, "refractive_index_at_589_nm": 1.51, "refractive_index_at_589_nm_by_polarisation": {"at 28° from c": 1.46, "along b": 1.53, "at 53° from a": 1.53}, "birefringence_at_long_wavelengths": 0.058, "birefringence_at_589_nm": 0.07, "abbe_number": 37, "onset_of_direct_absorption_at_1_per_μm_eV": 5.04, "onset_above_band_gap_eV": 1.64, "onset_of_direct_absorption_at_10_per_μm_eV": 5.17, "direct_absorption_at_589_nm_per_μm": 0, "efficiency_of_an_ideal_solar_cell_0.5_μm_thick_by_direct_absorption_percent": 0.4}, "ground_state": {"method": "r²SCAN+U", "program": "dft", "energy_above_hull_meV_per_atom": 0, "magnetic_order": "ferromagnetic", "kind_of_order_is_decided_in_this_method": false}, "notes_on_the_results": {"notes": ["Every transition is moved up by 2.01 eV, which makes the least direct gap 3.40 eV, as in HSE06. That is also its band gap.", "The transition across r²SCAN+U's least direct gap, at the zone-boundary point k = (0, 1, 0), is forbidden or nearly so: its Kane energy 2|p|²/m is under 0.01 eV. No transition at that point up to 3.0 eV higher has a mean Kane energy of 1 eV.", "Direct absorption that is under 1 per μm, but can still matter in a thick piece, begins at the least direct gap of 3.40 eV.", "Some polarisation reaches 1 per μm at 3.55 eV, but from 3.61 to 5.02 eV none does, and only at 6.57 eV do they all. The first polarisation lies along b and the last at 24° from a, 90° apart. In between, the strongest absorption falls back to 0.00 per μm, at 3.79 eV.", "Up to 10 eV, the mean ε₂, smoothed, has peaks of 1.6 at 5.4 eV, 1.2 at 6.9 eV, 2.5 at 8.5 eV and 2.7 at 9.5 eV.", "The shift exceeds the gap that it corrects, so the strength of the absorption near the edge is uncertain. Where that absorption is strong, the index is uncertain too, even at long wavelengths. In a magnet one shift for all transitions is crude, and those within an ion's own shell, which colour many such crystals, are missing.", "A weaker band lies below the main absorption, and the onset at 1 per μm may be either's.", "The remaining notes are on the crystal's structure and ground state.", "The magnetic order is undecided, since the lowest states are too close to rank with confidence.", "The gap depends on the order: in r²SCAN+U and on the same k-points, another state, with opposed spins and no net moment, has a gap that is 0.07 eV wider."]}, "run_times": {"this_property": ["HSE06 single point with band energies (13 atoms, 48 k-points, bands at 4 k-points, spin-polarised): 25 s on 16 vCPUs (AMD EPYC).", "r²SCAN+U single point with independent-particle optics, 2 runs (13 atoms, 288 k-points, spin-polarised): 30 s (1 k-point for the optics, 22 empty bands) and 3.5 min (39 empty bands) on 16 vCPUs (AMD EPYC).", "Together these used 71 vCPU-minutes."]}}